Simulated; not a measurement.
{"material": "amorphous Sr₀.₉Hf₀.₁O₁.₁ on Si", "family": "amorphous insulators on silicon, germanium and other cubic channels", "design": {"channel": "Si", "host": "Sr", "guest": "Hf", "share": 0.1, "nitrogen": 0}, "what": "one periodic stack of amorphous Sr₀.₉Hf₀.₁O₁.₁ and Si(001), with two interfaces", "formula": "Hf5Sr47O73Si88", "method": "A stack is periodic, with two abrupt interfaces on Si(001), and has no native oxide, interlayer, hydrogen or fixed charge. The insulator has just enough extra anions to take the electrons of the faces' cut bonds. The insulator was melted and quenched between the faces by the learned potential PET-MAD, with every mass set to 25 u, under restraints that keep the channel whole, its back bonds free of anions, the anions apart and the film unpolarised. Then r²SCAN relaxed it for up to about eight steps at one k-point, with the channel's inner planes held, and lined up the two sides by the potentials at their atoms. The insulator's edges are medians over 6 cells of the glass alone, which PET-MAD quenched and r²SCAN relaxed. They are from PBE0 with 1/ε∞ of exact exchange, in one snapshot of PET-MAD's zero-point and 300 K vibrations. The channel's edges are HSE06's at r²SCAN's lattice, with the valence edge raised as spin–orbit coupling raises r²SCAN's. The code is our DFT code, but for the channel's lattice and spin–orbit shift and the glass's ε∞, which are VASP's.", "check_against_measurements": {"summary": "This method failed its check, against internal photoemission from one group on 12 channels and photoemission from seven groups on silicon. Between channels, a change in the insulator's conduction edge over the channel's valence edge was 0.68 eV off (root mean square), where 0.5 was allowed and predicting no change gives 0.70. A change of insulator was 0.69 eV off for electrons, against 0.64, and 0.87 for holes, against 0.92. Without silica, both were about twice as far off as predicting no change. Against internal photoemission, the conduction edges of insulators other than silica lay 0.5 eV too low on silicon, on average, and 0.5 eV too high on germanium. Barriers for holes were 0.7 eV too high on average, and Al₂O₃'s and HfO₂'s on silicon 0.9 to 2.3 eV too high. Nine of the alloy channels weren't compared, SiGe among them. The channel's gap, which the barrier for electrons subtracts, is unchecked, as are the density, the permittivity and the bonds.", "properties": {}}, "caveats": ["The potential feels no long-range field, and it sets where the ions near the interface end up, and so the interface's dipole. Melting eight pairs again in r²SCAN moved their mean barriers by up to 0.7 eV, and the standard errors leave that out.", "A stack has a gap if r²SCAN gives it over 0.3 eV at its one k-point. The others are averaged in, and the mean is unsound if they are the majority.", "By our own rule, a cell is partly crystallised if its cations' strongest Bragg peak is over half a perfect crystal's. Glassy ones have 0.15 to 0.4 of it, and some lie between.", "The hybrid's gaps of these glasses can miss those of real films by about 2 eV either way. Silica's is 9.9 eV against a measured 8.9 (Afanas'ev and Stesmans, 2000)."], "this_stack": {"electron_barrier_ev": 0.811, "hole_barrier_ev": 2.42, "r2scan_gap_at_one_k_point_ev": 1.036}, "mean_of_all_stacks": {"electron_barrier_ev": 0.832, "hole_barrier_ev": 2.399, "percent_with_a_gap": 80.0}, "partly_crystallised": false, "strongest_bragg_peak_of_the_cations": 0.303, "mean_atom_of_the_channel_faces": {"bonds_to_insulator_anions": 2.0, "bonds_to_insulator_cations": 0.0, "bonds_along_the_face": 0.0, "share_with_under_four_bonds": 0.0}, "largest_force_left_ev_angstrom": 0.281, "quench_ps": 13.8, "structure_from_learned_potential": {"lattice_angstrom": [[10.88, 0.0, 0.0], [0.0, 10.88, 0.0], [0.0, 0.0, 35.922]], "sites_fractional": [["Si", 0.9802, 0.979, 0.38], ["Si", 0.2694, 0.2725, 0.3779], ["Si", 0.022, 0.5214, 0.3806], ["Si", 0.2259, 0.7321, 0.3803], ["Si", 0.5212, 0.0239, 0.3768], ["Si", 0.7274, 0.2299, 0.3772], ["Si", 0.4776, 0.4779, 0.3787], ["Si", 0.7729, 0.7711, 0.3803], ["Si", 0.124, 0.3776, 0.3412], ["Si", 0.374, 0.1271, 0.3403], ["Si", 0.1244, 0.8756, 0.3417], ["Si", 0.3726, 0.6263, 0.3419], ["Si", 0.6228, 0.3754, 0.3404], ["Si", 0.8766, 0.1248, 0.3414], ["Si", 0.6266, 0.8735, 0.3412], ["Si", 0.8755, 0.6244, 0.3424], ["Si", 0.0004, 0.2506, 0.3035], ["Si", 0.2495, 0.9996, 0.3034], ["Si", 0.9995, 0.7498, 0.3033], ["Si", 0.2496, 0.5013, 0.3029], ["Si", 0.4997, 0.2505, 0.3021], ["Si", 0.7511, 0.9999, 0.3029], ["Si", 0.4994, 0.7494, 0.3037], ["Si", 0.7506, 0.5007, 0.3037], ["Si", 0.125, 0.125, 0.265], ["Si", 0.375, 0.375, 0.265], ["Si", 0.125, 0.625, 0.265], ["Si", 0.375, 0.875, 0.265], ["Si", 0.625, 0.125, 0.265], ["Si", 0.875, 0.375, 0.265], ["Si", 0.625, 0.625, 0.265], ["Si", 0.875, 0.875, 0.265], ["Si", 0.0, 0.0, 0.2272], ["Si", 0.25, 0.25, 0.2272], ["Si", 0.0, 0.5, 0.2272], ["Si", 0.25, 0.75, 0.2272], ["Si", 0.5, 0.0, 0.2272], ["Si", 0.75, 0.25, 0.2272], ["Si", 0.5, 0.5, 0.2272], ["Si", 0.75, 0.75, 0.2272], ["Si", 0.125, 0.375, 0.1893], ["Si", 0.375, 0.125, 0.1893], ["Si", 0.125, 0.875, 0.1893], ["Si", 0.375, 0.625, 0.1893], ["Si", 0.625, 0.375, 0.1893], ["Si", 0.875, 0.125, 0.1893], ["Si", 0.625, 0.875, 0.1893], ["Si", 0.875, 0.625, 0.1893], ["Si", 0.0, 0.25, 0.1514], ["Si", 0.25, 0.0, 0.1514], ["Si", 0.0, 0.75, 0.1514], ["Si", 0.25, 0.5, 0.1514], ["Si", 0.5, 0.25, 0.1514], ["Si", 0.75, 0.0, 0.1514], ["Si", 0.5, 0.75, 0.1514], ["Si", 0.75, 0.5, 0.1514], ["Si", 0.125, 0.125, 0.1136], ["Si", 0.375, 0.375, 0.1136], ["Si", 0.125, 0.625, 0.1136], ["Si", 0.375, 0.875, 0.1136], ["Si", 0.625, 0.125, 0.1136], ["Si", 0.875, 0.375, 0.1136], ["Si", 0.625, 0.625, 0.1136], ["Si", 0.875, 0.875, 0.1136], ["Si", 0.9973, 0.0027, 0.0765], ["Si", 0.2537, 0.2473, 0.0766], ["Si", 0.0006, 0.5015, 0.074], ["Si", 0.2493, 0.7485, 0.0749], ["Si", 0.501, 1.0, 0.0736], ["Si", 0.7491, 0.2504, 0.0746], ["Si", 0.5002, 0.4994, 0.0752], ["Si", 0.7498, 0.7511, 0.074], ["Si", 0.1357, 0.3749, 0.0387], ["Si", 0.3716, 0.1241, 0.0361], ["Si", 0.1171, 0.8738, 0.0394], ["Si", 0.3788, 0.6273, 0.0364], ["Si", 0.6208, 0.3706, 0.0361], ["Si", 0.882, 0.1323, 0.037], ["Si", 0.6287, 0.8799, 0.0338], ["Si", 0.8757, 0.6267, 0.0344], ["Si", 0.0344, 0.2346, 0.0], ["Si", 0.2249, 0.0093, 0.0018], ["Si", 0.9804, 0.7797, 0.9966], ["Si", 0.2754, 0.4796, 0.9995], ["Si", 0.4768, 0.2645, 0.9966], ["Si", 0.7762, 0.9956, 0.9979], ["Si", 0.5215, 0.7309, 0.9968], ["Si", 0.7287, 0.5116, 0.9986], ["Sr", 0.5096, 0.2014, 0.6024], ["O", 0.6693, 0.6619, 0.8846], ["Sr", 0.7953, 0.4398, 0.8681], ["O", 0.6383, 0.0661, 0.7852], ["Sr", 0.3365, 0.1799, 0.5244], ["O", 0.7377, 0.3429, 0.711], ["O", 0.3482, 0.6474, 0.5565], ["Hf", 0.6851, 0.9075, 0.7572], ["O", 0.9944, 0.2189, 0.654], ["O", 0.5061, 0.1442, 0.673], ["O", 0.0266, 0.0238, 0.4205], ["O", 0.8314, 0.2063, 0.8947], ["Sr", 0.8015, 0.0846, 0.8325], ["Sr", 0.7818, 0.4485, 0.7737], ["Sr", 0.5736, 0.4526, 0.6691], ["Sr", 0.2574, 0.4276, 0.743], ["Sr", 0.4867, 0.985, 0.8271], ["O", 0.7405, 0.0549, 0.9576], ["Sr", 0.7992, 0.7557, 0.8329], ["O", 0.4795, 0.7571, 0.9546], ["O", 0.0454, 0.7068, 0.511], ["O", 0.0368, 0.4631, 0.8853], ["Sr", 0.985, 0.0741, 0.9245], ["O", 0.1256, 0.6255, 0.389], ["O", 0.6245, 0.6199, 0.9901], ["Sr", 0.8282, 0.7254, 0.5009], ["O", 0.2726, 0.7842, 0.4198], ["Sr", 0.5716, 0.2042, 0.739], ["O", 0.3373, 0.8606, 0.8755], ["O", 0.4079, 0.5169, 0.6232], ["O", 0.0412, 0.7314, 0.9589], ["Sr", 0.3629, 0.0449, 0.9136], ["Sr", 0.7726, 0.1847, 0.6638], ["Sr", 0.1011, 0.6278, 0.5708], ["Sr", 0.4669, 0.3681, 0.833], ["O", 0.8742, 0.8841, 0.9834], ["O", 0.6027, 0.3367, 0.8902], ["O", 0.1685, 0.752, 0.7914], ["Sr", 0.7789, 0.7966, 0.6716], ["O", 0.2702, 0.9428, 0.9645], ["Hf", 0.3539, 0.4578, 0.5726], ["O", 0.2162, 0.2223, 0.4164], ["O", 0.0639, 0.1045, 0.8038], ["Sr", 0.5404, 0.6549, 0.7508], ["O", 0.5026, 0.4088, 0.5456], ["O", 0.3755, 0.3736, 0.3874], ["O", 0.5952, 0.8126, 0.8014], ["O", 0.1843, 0.3514, 0.8059], ["O", 0.5279, 0.5299, 0.4176], ["O", 0.829, 0.3008, 0.8172], ["Sr", 0.2457, 0.6094, 0.6674], ["Sr", 0.9932, 0.2491, 0.4247], ["O", 0.4058, 0.5426, 0.71], ["Sr", 0.2275, 0.3704, 0.9112], ["O", 0.5786, 0.5169, 0.802], ["O", 0.193, 0.4451, 0.5429], ["O", 0.7914, 0.9458, 0.508], ["Hf", 0.5089, 0.9642, 0.6776], ["Sr", 0.2707, 0.7858, 0.5014], ["O", 0.4896, 0.7931, 0.4829], ["O", 0.5928, 0.0558, 0.8862], ["O", 0.1782, 0.1636, 0.7312], ["O", 0.0055, 0.292, 0.9601], ["Sr", 0.0298, 0.4641, 0.4979], ["Sr", 0.983, 0.5119, 0.9481], ["Sr", 0.1591, 0.0662, 0.6711], ["O", 0.9761, 0.4731, 0.4207], ["Sr", 0.5468, 0.6001, 0.5112], ["Sr", 0.5104, 0.7119, 0.6081], ["O", 0.61, 0.9052, 0.6338], ["Sr", 0.7475, 0.498, 0.4272], ["O", 0.0623, 0.9079, 0.7104], ["Sr", 0.9612, 0.0662, 0.7452], ["Sr", 0.0764, 0.3247, 0.5945], ["O", 0.8804, 0.92, 0.8778], ["Sr", 0.6777, 0.9299, 0.5649], ["Sr", 0.267, 0.8782, 0.7423], ["O", 0.692, 0.6193, 0.6441], ["O", 0.1211, 0.1132, 0.9885], ["Sr", 0.994, 0.0201, 0.4917], ["O", 0.3078, 0.2721, 0.5858], ["O", 0.4742, 0.9781, 0.4171], ["O", 0.7424, 0.7364, 0.733], ["O", 0.9619, 0.24, 0.4896], ["O", 0.7532, 0.5103, 0.4916], ["O", 0.5219, 0.2058, 0.9575], ["O", 0.8518, 0.9133, 0.7821], ["Sr", 0.0285, 0.2662, 0.8478], ["O", 0.6287, 0.1221, 0.3874], ["O", 0.875, 0.8761, 0.3883], ["Sr", 0.5507, 0.5234, 0.9261], ["O", 0.1791, 0.1515, 0.8914], ["Sr", 0.2633, 0.7422, 0.9341], ["O", 0.3703, 0.5132, 0.8793], ["O", 0.7626, 0.4639, 0.9573], ["O", 0.9123, 0.5925, 0.8072], ["O", 0.3015, 0.013, 0.7955], ["Sr", 0.1173, 0.5608, 0.8282], ["Sr", 0.4787, 0.6821, 0.8486], ["O", 0.215, 0.5293, 0.9613], ["O", 0.0919, 0.5158, 0.628], ["Sr", 0.7408, 0.5092, 0.5877], ["O", 0.5343, 0.0849, 0.5395], ["O", 0.6683, 0.7108, 0.5572], ["O", 0.7259, 0.7253, 0.4205], ["O", 0.9198, 0.4334, 0.5566], ["O", 0.3791, 0.3769, 0.9831], ["O", 0.7753, 0.2813, 0.4162], ["Sr", 0.2539, 0.0085, 0.4292], ["Hf", 0.6654, 0.188, 0.9162], ["Sr", 0.1486, 0.9208, 0.8369], ["Sr", 0.9573, 0.4356, 0.6772], ["Sr", 0.5921, 0.9865, 0.4792], ["Sr", 0.7158, 0.8533, 0.9186], ["O", 0.6819, 0.3178, 0.6184], ["O", 0.3402, 0.9091, 0.666], ["Sr", 0.7777, 0.3113, 0.5196], ["Sr", 0.9853, 0.7232, 0.7519], ["Hf", 0.2297, 0.1762, 0.7831], ["O", 0.0913, 0.5465, 0.7155], ["Sr", 0.497, 0.7503, 0.4199], ["O", 0.5029, 0.885, 0.7288], ["O", 0.3968, 0.2612, 0.775], ["O", 0.2267, 0.0082, 0.4951], ["O", 0.7166, 0.0008, 0.7067]]}, "structure_after_r2scan": {"lattice_angstrom": [[10.88, 0.0, 0.0], [0.0, 10.88, 0.0], [0.0, 0.0, 35.922]], "sites_fractional": [["Si", 0.9784, 0.9775, 0.3796], ["Si", 0.2685, 0.2728, 0.3783], ["Si", 0.0215, 0.5217, 0.3807], ["Si", 0.2243, 0.7319, 0.3803], ["Si", 0.5207, 0.0235, 0.3776], ["Si", 0.725, 0.2302, 0.3772], ["Si", 0.4758, 0.4771, 0.3787], ["Si", 0.7704, 0.7722, 0.3802], ["Si", 0.1235, 0.3778, 0.3413], ["Si", 0.3732, 0.1267, 0.341], ["Si", 0.123, 0.875, 0.3416], ["Si", 0.3713, 0.626, 0.3421], ["Si", 0.6207, 0.375, 0.3404], ["Si", 0.8749, 0.125, 0.3415], ["Si", 0.6249, 0.8745, 0.3413], ["Si", 0.8742, 0.625, 0.3428], ["Si", 0.0001, 0.2503, 0.3035], ["Si", 0.2492, 0.9993, 0.3035], ["Si", 0.9987, 0.7489, 0.3032], ["Si", 0.2493, 0.501, 0.3029], ["Si", 0.4986, 0.2492, 0.3022], ["Si", 0.7504, 0.9995, 0.3029], ["Si", 0.4988, 0.7489, 0.3036], ["Si", 0.7499, 0.5003, 0.3037], ["Si", 0.125, 0.125, 0.265], ["Si", 0.375, 0.375, 0.265], ["Si", 0.125, 0.625, 0.265], ["Si", 0.375, 0.875, 0.265], ["Si", 0.625, 0.125, 0.265], ["Si", 0.875, 0.375, 0.265], ["Si", 0.625, 0.625, 0.265], ["Si", 0.875, 0.875, 0.265], ["Si", 0.0, 0.0, 0.2272], ["Si", 0.25, 0.25, 0.2272], ["Si", 0.0, 0.5, 0.2272], ["Si", 0.25, 0.75, 0.2272], ["Si", 0.5, 0.0, 0.2272], ["Si", 0.75, 0.25, 0.2272], ["Si", 0.5, 0.5, 0.2272], ["Si", 0.75, 0.75, 0.2272], ["Si", 0.125, 0.375, 0.1893], ["Si", 0.375, 0.125, 0.1893], ["Si", 0.125, 0.875, 0.1893], ["Si", 0.375, 0.625, 0.1893], ["Si", 0.625, 0.375, 0.1893], ["Si", 0.875, 0.125, 0.1893], ["Si", 0.625, 0.875, 0.1893], ["Si", 0.875, 0.625, 0.1893], ["Si", 0.0, 0.25, 0.1514], ["Si", 0.25, 0.0, 0.1514], ["Si", 0.0, 0.75, 0.1514], ["Si", 0.25, 0.5, 0.1514], ["Si", 0.5, 0.25, 0.1514], ["Si", 0.75, 0.0, 0.1514], ["Si", 0.5, 0.75, 0.1514], ["Si", 0.75, 0.5, 0.1514], ["Si", 0.125, 0.125, 0.1136], ["Si", 0.375, 0.375, 0.1136], ["Si", 0.125, 0.625, 0.1136], ["Si", 0.375, 0.875, 0.1136], ["Si", 0.625, 0.125, 0.1136], ["Si", 0.875, 0.375, 0.1136], ["Si", 0.625, 0.625, 0.1136], ["Si", 0.875, 0.875, 0.1136], ["Si", 0.9975, 0.0018, 0.0769], ["Si", 0.2538, 0.2471, 0.0767], ["Si", 0.9998, 0.5023, 0.0745], ["Si", 0.2488, 0.7488, 0.0753], ["Si", 0.5005, 0.0005, 0.074], ["Si", 0.7483, 0.2511, 0.075], ["Si", 0.5006, 0.4993, 0.0754], ["Si", 0.7487, 0.7521, 0.0742], ["Si", 0.1336, 0.3753, 0.0398], ["Si", 0.3723, 0.1236, 0.0362], ["Si", 0.117, 0.8729, 0.0397], ["Si", 0.3785, 0.6284, 0.0373], ["Si", 0.6213, 0.3711, 0.0361], ["Si", 0.88, 0.1314, 0.0382], ["Si", 0.6272, 0.8812, 0.0341], ["Si", 0.8746, 0.6276, 0.0351], ["Si", 0.0311, 0.2332, 0.0021], ["Si", 0.2237, 0.0096, 0.0023], ["Si", 0.9782, 0.7798, 0.9974], ["Si", 0.2751, 0.4797, 0.0014], ["Si", 0.4768, 0.2655, 0.9972], ["Si", 0.7754, 0.9962, 0.9987], ["Si", 0.5198, 0.7328, 0.9976], ["Si", 0.7274, 0.5151, 0.9992], ["Sr", 0.5269, 0.1978, 0.6007], ["O", 0.6599, 0.6744, 0.8829], ["Sr", 0.806, 0.4228, 0.8677], ["O", 0.6749, 0.0678, 0.7804], ["Sr", 0.3339, 0.1701, 0.5257], ["O", 0.7771, 0.345, 0.7116], ["O", 0.3486, 0.6305, 0.5595], ["Hf", 0.7122, 0.8998, 0.7567], ["O", 0.0136, 0.2104, 0.6543], ["O", 0.5558, 0.1626, 0.6798], ["O", 0.0274, 0.0229, 0.42], ["O", 0.8301, 0.205, 0.8947], ["Sr", 0.8216, 0.0821, 0.8334], ["Sr", 0.8289, 0.4558, 0.7727], ["Sr", 0.5851, 0.4294, 0.6699], ["Sr", 0.2496, 0.4674, 0.7522], ["Sr", 0.5044, 0.0186, 0.8188], ["O", 0.7381, 0.057, 0.9586], ["Sr", 0.8083, 0.753, 0.8346], ["O", 0.4773, 0.7606, 0.9553], ["O", 0.0538, 0.6899, 0.51], ["O", 0.047, 0.4557, 0.889], ["Sr", 0.99, 0.0766, 0.926], ["O", 0.1248, 0.6252, 0.3903], ["O", 0.6228, 0.6224, 0.9906], ["Sr", 0.8353, 0.7129, 0.5022], ["O", 0.2714, 0.785, 0.4198], ["Sr", 0.604, 0.2455, 0.7491], ["O", 0.3185, 0.8586, 0.8762], ["O", 0.4235, 0.4959, 0.6244], ["O", 0.0371, 0.7304, 0.9594], ["Sr", 0.3626, 0.0399, 0.9131], ["Sr", 0.7911, 0.1761, 0.6657], ["Sr", 0.1015, 0.5988, 0.5686], ["Sr", 0.4702, 0.3842, 0.8355], ["O", 0.8737, 0.886, 0.9842], ["O", 0.6047, 0.34, 0.8906], ["O", 0.2239, 0.7105, 0.7891], ["Sr", 0.7804, 0.7785, 0.6726], ["O", 0.2647, 0.9446, 0.9643], ["Hf", 0.3614, 0.4427, 0.5737], ["O", 0.2136, 0.2217, 0.4168], ["O", 0.0902, 0.1088, 0.8057], ["Sr", 0.5656, 0.6408, 0.7515], ["O", 0.5153, 0.3983, 0.5491], ["O", 0.3734, 0.3735, 0.3893], ["O", 0.6094, 0.8174, 0.8004], ["O", 0.2226, 0.3533, 0.8125], ["O", 0.5281, 0.529, 0.4175], ["O", 0.8608, 0.2976, 0.816], ["Sr", 0.2609, 0.5696, 0.6661], ["Sr", 0.9903, 0.2467, 0.4224], ["O", 0.4194, 0.5267, 0.713], ["Sr", 0.2426, 0.3718, 0.9153], ["O", 0.613, 0.4769, 0.7936], ["O", 0.2077, 0.4179, 0.54], ["O", 0.7952, 0.9339, 0.5091], ["Hf", 0.5426, 0.9796, 0.6806], ["Sr", 0.2661, 0.7807, 0.5007], ["O", 0.4862, 0.7863, 0.4841], ["O", 0.5913, 0.056, 0.8859], ["O", 0.2015, 0.2262, 0.7354], ["O", 0.995, 0.2879, 0.9624], ["Sr", 0.0464, 0.4522, 0.4945], ["Sr", 0.9848, 0.5075, 0.9504], ["Sr", 0.1921, 0.0954, 0.6795], ["O", 0.976, 0.471, 0.4208], ["Sr", 0.5446, 0.5942, 0.5124], ["Sr", 0.5176, 0.7005, 0.6101], ["O", 0.6189, 0.9086, 0.6339], ["Sr", 0.7466, 0.4996, 0.4264], ["O", 0.1037, 0.9294, 0.7198], ["Sr", 0.9759, 0.074, 0.7484], ["Sr", 0.0804, 0.3043, 0.5929], ["O", 0.8815, 0.9193, 0.8787], ["Sr", 0.6772, 0.9223, 0.565], ["Sr", 0.3059, 0.8585, 0.7391], ["O", 0.69, 0.6064, 0.6445], ["O", 0.1197, 0.1142, 0.9903], ["Sr", 0.9914, 0.019, 0.49], ["O", 0.3166, 0.2589, 0.5885], ["O", 0.4742, 0.9758, 0.418], ["O", 0.7727, 0.7234, 0.7362], ["O", 0.9604, 0.2372, 0.4885], ["O", 0.7456, 0.5089, 0.4914], ["O", 0.5216, 0.2093, 0.9575], ["O", 0.8783, 0.9075, 0.7839], ["Sr", 0.0534, 0.2667, 0.8502], ["O", 0.6269, 0.1228, 0.3886], ["O", 0.8725, 0.8772, 0.3895], ["Sr", 0.5572, 0.5371, 0.9247], ["O", 0.186, 0.1605, 0.8963], ["Sr", 0.2578, 0.741, 0.9358], ["O", 0.3669, 0.5349, 0.88], ["O", 0.7633, 0.471, 0.9576], ["O", 0.9459, 0.6028, 0.8104], ["O", 0.3108, 0.0013, 0.7892], ["Sr", 0.1458, 0.5644, 0.8381], ["Sr", 0.4632, 0.7148, 0.8493], ["O", 0.2139, 0.5304, 0.9635], ["O", 0.107, 0.4909, 0.6266], ["Sr", 0.7452, 0.4999, 0.5877], ["O", 0.5357, 0.0772, 0.5392], ["O", 0.6688, 0.7022, 0.559], ["O", 0.7219, 0.726, 0.4204], ["O", 0.9321, 0.4389, 0.5549], ["O", 0.3769, 0.3763, 0.9844], ["O", 0.7737, 0.2831, 0.4162], ["Sr", 0.2533, 0.0084, 0.4293], ["Hf", 0.6633, 0.1874, 0.9161], ["Sr", 0.1626, 0.9086, 0.8296], ["Sr", 0.9704, 0.4211, 0.6776], ["Sr", 0.595, 0.976, 0.4793], ["Sr", 0.7144, 0.8595, 0.9184], ["O", 0.7065, 0.3052, 0.6173], ["O", 0.3667, 0.9534, 0.6732], ["Sr", 0.7804, 0.314, 0.5181], ["Sr", 0.0106, 0.7282, 0.7537], ["Hf", 0.2523, 0.1813, 0.7854], ["O", 0.094, 0.553, 0.7146], ["Sr", 0.4942, 0.7474, 0.42], ["O", 0.5407, 0.8666, 0.7255], ["O", 0.4345, 0.2206, 0.7921], ["O", 0.2202, 0.0018, 0.4961], ["O", 0.7503, 0.9818, 0.705]]}, "definitions": "The barrier for holes is the channel's valence edge less the insulator's, and that for electrons is the insulator's conduction edge less the channel's. By our own rule, the glass's valence edge passes over one filled level for every 20 anions, which in oxides usually puts it 0.2 to 0.7 eV under the highest, and with nitrogen can put it further. Its conduction edge passes over up to as many empty levels that are spread over fewer than ten atoms.", "run_times": ["r²SCAN and HSE06 on the channel's crystal in our DFT code (8 atoms): 26 s on 16 vCPUs (Intel Xeon).", "melt, quench and vibrations of the glass with PET-MAD, 6 runs (101 atoms): 1,676 to 2,300 s each on 4 vCPUs (AMD EPYC).", "r²SCAN relaxation of the glass in our DFT code, 6 runs (101 atoms): 177 to 841 s each on 16 vCPUs (AMD EPYC, Intel Xeon).", "levels of the glass in our DFT code, once with HSE06 and twice with dielectric-dependent PBE0, 6 runs (101 atoms): 343 to 784 s each on 16 vCPUs (AMD EPYC).", "melt and quench of the insulator on the channel with PET-MAD, 10 runs (213 atoms): 531 to 1,423 s each on 16 vCPUs (AMD EPYC, Intel Xeon).", "r²SCAN relaxation of the stack in our DFT code, 10 runs (213 atoms): 207 to 408 s each on 16 vCPUs (AMD EPYC, Intel Xeon)."]}